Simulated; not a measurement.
{"formula": "Mg2Pt", "space_group": "Pnma", "property": "Bader charges", "method": {"name": "r²SCAN, with Bader's analysis of the density", "program": "our DFT code", "known_error": "In our tests on over 100 crystals, our DFT code's and VASP's mean charges of an element differed by 0.01 e in the median, and by about 0.3 e at most, in perchlorates, where our DFT code's match a calculation with all the electrons."}, "notes": ["A Bader charge is not an oxidation state: in a salt it's usually smaller, and in an alloy it also counts how the atoms share the space.", "Our own script averages the atoms' charges, and gives any maximum of the density on a bond between two like atoms of a non-metal or metalloid to those atoms.", "Electrons between the atoms, as in an electride, count as an atom's unless the density has a maximum there.", "The values leave out spin–orbit coupling."], "caution": "The crystal's structure or ground state is in some doubt; see the notes after the results.", "structure": {"cell": {"a": 6.546, "b": 4.072, "c": 8.134}, "sites": [["Mg", "4c", 0.0357, 0.25, 0.1712], ["Mg", "4c", 0.1487, 0.25, 0.5569], ["Pt", "4c", 0.2504, 0.25, 0.8674]], "relaxed_in": "r²SCAN", "starting_structure": "a calculated one from the Open Quantum Materials Database"}, "values": {"mean_charges_e": {"Mg": 1.55, "Pt": -3.1}, "mean_basin_volumes_Å3": {"Mg": 6.3, "Pt": 41.5}}, "ground_state": {"method": "r²SCAN", "program": "our DFT code", "energy_above_hull_meV_per_atom": 26, "magnetic_order": "none"}, "notes_on_the_results": {"notes": ["The remaining notes are on the crystal's structure and ground state.", "The crystal lies 26 meV per atom above another structure of this formula, one from the Materials Project in space group I4/mcm."]}, "run_times": {"this_property": ["Our DFT code, r²SCAN single point with Bader charges (12 atoms, 400 k-points): 44 s on 4 vCPUs (Intel Xeon)."]}}